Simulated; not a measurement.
{"formula": "PrRh3B2", "space_group": "P6/mmm", "property": "optical response and colour of a metal", "method": {"name": "r²SCAN", "program": "our DFT code", "known_error": "In our tests on 21 metals, its reflectance near 633 nm missed the measured one by 4 percentage points in the median, but by 19 to 28 in copper, TiN and AuAl₂, and in an earlier test by 38 in VN."}, "notes": ["The spectrum is that of independent particles, without local fields or spin–orbit coupling. The free electrons' damping isn't calculated, but taken as 0.1 eV. The transitions between bands are smeared by 0.1 eV, and their lifetimes, which would smooth peaks and dips, are left out.", "A reflectance is a flat surface's at normal incidence, and the colour is that of its mirror reflection in daylight. They and ε are means over polarisations. The film is free-standing and has that mean ε, and the sunlight is AM1.5G. The sphere is far smaller than the wavelength, and a value for a range is a mean over photon energy.", "The 4f electrons of Pr are held in the core, so every transition from or to them is missing.", "The lowest plasmon is taken as the first energy at which ε₁ rises through zero with an ε₂ under 2, or under 5 if that zero is sharp. The strongest peak of energy loss can lie far higher. Over 8 eV ε₁ often grazes zero, so the plasmon can be many eV wide, and another zero could have counted. Its energy hasn't been tested against measurement.", "The remaining notes are on the crystal's structure and ground state.", "Pr is calculated as trivalent, with its 4f electrons held in the core, so their moment and levels are left out. Its PAW file is pslibrary's, regenerated with an added f projector that was set by agreement with VASP."], "values": {"unscreened_plasma_energy_of_free_electrons_eV": 4.93, "least_unscreened_plasma_energy_over_polarisations_eV": 3.23, "polarisation_of_plasmon_and_onset": "along c", "lowest_plasmon_eV": 12.65, "interband_onset_eV": null, "reflectance_percent": {"450 nm": 45, "550 nm": 50, "633 nm": 58, "650 nm": 59}, "permittivity_at_633_nm": {"ε1": -3.6, "ε2": 17}, "interband_ε2": {"0.5 eV": 30, "0.75 eV": 33, "1 eV": 27, "1.25 eV": 32, "1.5 eV": 28, "2 eV": 16, "3 eV": 13, "5 eV": 7.9}, "plasmonic_quality_−ε1/ε2_at_633_nm": 0.21, "colour_CIELAB": {"L*": 77, "a*": 4, "b*": 6, "C*": 7}, "sunlight_absorbed_by_an_opaque_piece_percent": 41, "daylight_through_a_10_nm_film_percent": 30, "width_of_hyperbolic_range_eV": 0.0, "absorption_of_a_small_sphere_in_water_um2_per_um3": {"400 to 700 nm": 17, "700 to 1350 nm": 4.1}, "mean_interband_ε2_from_800_to_2500_nm": 30}, "structure": {"cell": {"a": 5.483, "c": 3.119}, "sites": [["Pr", "1a", 0, 0, 0], ["Rh", "3g", 0.5, 0, 0.5], ["B", "2c", "1/3", "2/3", 0]], "relaxed_in": "r²SCAN", "starting_structure": "a measured one from the Crystallography Open Database"}, "ground_state": {"method": "r²SCAN", "program": "our DFT code", "energy_above_hull_meV_per_atom": 18, "magnetic_order_without_4f_moments": "none"}, "notes_on_the_results": {"notes": ["The free electrons' plasma energy is 4.93 eV (3.2 across c and 7.2 along c). The plasmon is given for light polarised along c, where the crystal conducts best. That polarisation's ε₁ first rises through zero at 2.62 eV, but with an ε₂ of 7.7 that is too damped to count as a plasmon. The lowest zero that is sharp, or has little loss, is the plasmon at 12.65 eV.", "Up to 8 eV, the mean ε₂ of the transitions between bands has a local peak of 8.9 at 6.3 eV. For light polarised along c, the ε₂ of the transitions between bands is already over 1 at 0.3 eV, the lowest energy that is looked at, so no onset is given. A clear window, in which it stays under 1 just above the plasmon, is looked for only where the plasmon lies under 5 eV.", "At 633 nm, depending on the polarisation, it reflects 54% across c and 64% along c, a contrast of 10 points.", "The absorption of a small sphere of it in water has no strong, clear peak between 0.5 and 5 eV, but rises to 56 μm² per μm³ by 5 eV. The sphere's plasmon needs ε₁ near −3.5 and a small ε₂.", "From 0.48 eV to 1.51 eV, ε₁ is negative for one polarisation and positive for another, and that is the widest of several such stretches. But to count as hyperbolic it has to be larger in size than ε₂ in both, and no such range is 0.05 eV wide. Within that stretch it comes nearest at 0.67 eV, where ε is 21 + 32i across c and −107 + 54i along c."]}, "run_times": {"this_property": ["Our DFT code, r²SCAN single point with independent-particle optics (6 atoms, 896 k-points, 46 empty bands): 6.8 min on 4 vCPUs (AMD EPYC)."]}}